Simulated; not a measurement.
{"formula": "CsRbHfF6", "space_group": "P-31c", "property": "effective masses", "method": {"name": "r²SCAN without spin–orbit coupling or phonons, as the bare bands' conductivity masses, averaged over each edge's carriers at 300 K", "program": "The DFT code and BoltzTraP2 26.3.1", "known_error": "We have no test on bands as narrow as its holes', whose masses depend strongly on the functional, and whose real carriers often hop as small polarons, while in our tests the electrons' masses of 12 semiconductors were 8% off HSE06's."}, "notes": ["A carrier's mass is the harmonic mean over directions.", "The distance to the next band is the least at one k-point, among the states within 0.1 eV of the edge.", "The remaining notes are on the crystal's structure and ground state.", "The gap of a halide in r²SCAN is typically 25 to 35% too narrow, by our tests."], "caution": "Some of these results are doubtful; see the notes after them.", "values": {"electron_mass_mₑ": 0.59, "electron_masses_by_direction_mₑ": {"in the ab plane": 0.61, "along c": 0.54}, "electron_density_of_states_mass_mₑ": 0.58, "effective_density_of_conduction_states_at_300_K_per_cm3": 1.1e+19, "conduction_bottom_at": "Γ", "distance_to_the_next_conduction_band_eV": 1.04, "hole_mass_mₑ": 22, "hole_masses_by_direction_mₑ": {"in the ab plane": 22, "along c": 22}, "hole_density_of_states_mass_mₑ": 23, "effective_density_of_valence_states_at_300_K_per_cm3": 2.7e+21, "valence_top_at": "Γ", "distance_to_the_next_valence_band_eV": 0.0}, "structure": {"cell": {"a": 6.755, "c": 10.501}, "sites": [["Cs", "2b", 0, 0, 0], ["Rb", "2c", "1/3", "2/3", 0.25], ["Hf", "2d", "2/3", "1/3", 0.25], ["F", "12i", 0.0852, 0.4222, 0.6432]], "relaxed_in": "r²SCAN", "starting_structure": "a calculated one from the Alexandria database"}, "ground_state": {"method": "r²SCAN", "program": "dft", "energy_above_hull_meV_per_atom": 41, "magnetic_order": "none"}, "notes_on_the_results": {"notes": ["With spin–orbit coupling the valence top is at M, so the holes' masses may differ from these.", "The interpolation failed our checks on a uniform k-mesh of 144 points, so these masses are from one of 384, with any finer points near the band edges."]}, "run_times": {"this_property": ["r²SCAN single point with band energies (18 atoms, 24 k-points, bands at 24 k-points): 26 s on 4 vCPUs (Intel Xeon).", "r²SCAN single point with band energies, 9 runs (18 atoms, 24 k-points): from 5 s (bands at 49 k-points) to 35 s (bands at 341 k-points) on 16 vCPUs, summing to 3.1 min.", "BoltzTraP2, band interpolation and Boltzmann transport, 2 runs (18 atoms, 17 bands): 7 s (123 irreducible k-points) and 9 s (651 irreducible k-points) on 4 vCPUs (AMD EPYC).", "Together these used 53 vCPU-minutes."]}}